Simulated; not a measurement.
{"formula": "Tl2U2Se5", "space_group": "Cmce", "property": "refractive index and optical absorption", "method": {"name": "r²SCAN+rVV10 by independent particles, moved to HSE06's gap, without excitons, local fields, phonons or spin–orbit coupling", "program": "dft", "known_error": "We have no test on magnets, and in our tests on 54 other crystals with direct gaps over 1.2 eV, it missed the refractive index measured below the gap by 3% on average."}, "notes": ["Spin–orbit coupling, which is left out, splits a partly filled f shell, and may change the gap and this spectrum markedly.", "The onsets share the error of HSE06's gap. We have no test on such magnets, and in our tests on four magnetic dioxides of actinides HSE06 missed the measured gap by 0.3 eV on average.", "The remaining notes are on the crystal's structure and ground state.", "A partly filled 5f shell has several states in r²SCAN, and a calculation can end in one that is up to 0.1 eV per atom above the lowest, with another gap and another ranking of the magnetic orders.", "The ground state's moments on uranium are the spins alone, without the orbital moments that spin–orbit coupling brings. The real moments on uranium, and their order, may be quite different, or they may vanish.", "r²SCAN puts the filled 5f levels of uranium too high and the empty ones too low, so the real gap may be much wider than r²SCAN's.", "r²SCAN+rVV10 can choose the wrong magnetic order, or give one to a crystal that really has none."], "caution": "The crystal's structure or ground state is in some doubt; see the notes after the results.", "values": {"refractive_index_at_long_wavelengths": 3.16, "electronic_permittivity": 10.0, "refractive_index_at_589_nm": 3.41, "refractive_index_at_589_nm_by_polarisation": {"along a": 3.27, "along b": 3.56, "along c": 3.47}, "birefringence_at_long_wavelengths": 0.307, "birefringence_at_589_nm": 0.282, "abbe_number": null, "onset_of_direct_absorption_at_1_per_μm_eV": 1.37, "onset_above_band_gap_eV": 0.32, "onset_of_direct_absorption_at_10_per_μm_eV": 1.85, "direct_absorption_at_589_nm_per_μm": 19, "efficiency_of_an_ideal_solar_cell_0.5_μm_thick_by_direct_absorption_percent": 23.7}, "structure": {"cell": {"a": 15.915, "b": 7.923, "c": 7.924}, "sites": [["Tl", "8d", 0.2023, 0, 0], ["U", "8f", 0, 0.1598, 0.3401], ["Se", "4a", 0, 0, 0], ["Se", "16g", 0.1143, 0.1464, 0.646]], "relaxed_in": "r²SCAN+rVV10", "starting_structure": "a calculated one from the Open Quantum Materials Database"}, "ground_state": {"method": "r²SCAN+rVV10", "program": "dft", "energy_above_hull_meV_per_atom": 9, "magnetic_order": "ferromagnetic", "kind_of_order_is_decided_in_this_method": false}, "notes_on_the_results": {"notes": ["Every transition is moved up by 0.75 eV, which makes the least direct gap 1.25 eV, as in HSE06. The band gap in HSE06 is 1.05 eV, and without a phonon or the flip of a spin nothing is absorbed between the two.", "The transition across r²SCAN+rVV10's least direct gap, at Γ, is forbidden or nearly so: its Kane energy 2|p|²/m is under 0.01 eV. The first transition at that point whose mean Kane energy is 1 eV or more lies 0.55 eV higher.", "The polarisations' onsets lie close together: their spread, from where one reaches 1 per μm to where all do, is 0.07 eV.", "Up to 8 eV, the mean ε₂, smoothed by 0.1 eV, has peaks of 6.5 at 2.0 eV and 13 at 5.6 eV.", "Light of 589 nm lies above the direct gap, so the index there is the real part of a complex one, which we haven't tested and which can change fast with the wavelength. The mean index doesn't rise from 656 nm to 486, where it is 4.02 and 3.13, so it has no Abbe number.", "Sunlight (AM1.5G) offers 45.5 mA/cm² above the band gap of 1.05 eV, of which a film 500 nm thick on a mirror, with no reflection at its front, absorbs 34.1 by direct transitions. With only the radiative loss of a perfect absorber with that gap, a film's efficiency would be 23.7%. That is as uncertain as the absorption near the edge.", "The shift exceeds the gap that it corrects, so the strength of the absorption near the edge is uncertain. Where that absorption is strong, the index is uncertain too, even at long wavelengths. In a magnet one shift for all transitions is crude, and those within an ion's own shell, which colour many such crystals, are missing. With Tl and uranium, spin–orbit coupling could lower the edge by anything from almost nothing to about 1.2 eV, and no value from this spectrum is corrected for that. If p, d or f levels of Tl and uranium form a band edge, spin–orbit coupling mixes them, which can brighten a weak or forbidden transition, though not one that parity forbids. r²SCAN+rVV10 misplaces the f levels of uranium, so the transitions from or to them are unreliable.", "The remaining notes are on the crystal's structure and ground state.", "The magnetic order is undecided, since the states that were compared may fill their orbitals differently."]}, "run_times": {"this_property": ["HSE06 single point with band energies, 2 runs (18 atoms, 3×3×3 k-mesh, bands at 5 k-points, spin-polarised): 11 to 24 min each on 32 vCPUs (Intel Xeon).", "PBEsol+U single point, 2 runs (18 atoms, 6 k-points, spin-polarised): 31 s to 5.5 min each on 4 vCPUs (Intel Xeon).", "PBEsol+U search for the lowest filling of the orbitals (18 atoms, 6 k-points, spin-polarised, light settings): 12 min on 4 vCPUs (Intel Xeon).", "r²SCAN+rVV10 single point with independent-particle optics (18 atoms, 200 k-points, 137 empty bands, k·p interpolation between the k-points, spin-polarised): 32 min on 32 vCPUs (Intel Xeon).", "r²SCAN+rVV10 single point with independent-particle optics (18 atoms, 200 k-points, 1 k-point for the optics, 72 empty bands, spin-polarised): 6.8 min on 16 vCPUs (Intel Xeon).", "Together these used 39 vCPU-hours."]}}